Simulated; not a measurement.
{"series": "on Si(100)-(2×1), with one H on each dimer atom: MEt₃ swaps Et for the hydrogen of Si–H", "what_changes": "the central atom M", "about": "These values are gathered from the members' own records, and the series may have further members that aren't given here. A pair of members is compared in the methods that have both. The methods disagree on it if two put it in opposite orders, each by more than any stated margin, and it's otherwise too close to tell if one is within that margin. Signs are counted likewise. A percentage is null where the mean size is within the margin. Agreement between methods doesn't show that they're right.", "quantities": [{"quantity": "the barrier from the lowest earlier minimum on the surface to the saddle, in eV", "methods_and_checks": ["Plane-wave PAW DFT on slabs in VASP 6.6.1, with no zero-point terms. A learned potential proposed the structures, r²SCAN+rVV10 converged them, and any other method is a single point on those. This sort of step hasn't been checked against measurements. Where 17 of our saddles' energies from the gas were set against experiments, mostly for small molecules on silicon and metals, r²SCAN+rVV10 was off by 0.38 eV on average (70% of their mean size), and too low in 16. On the same structures the error was 0.30 eV (55%) in rev-vdW-DF2, 0.28 eV (51%) in RPBE. These checks, and any counts of repeated searches, are from calculations in our DFT code, another code. On our DFT code's structures for 81 cases, VASP's barriers and energies differed from that code's by a mean 0.016 eV in r²SCAN+rVV10 (1.4% of their mean size), by 0.009 eV or less in HSE06-D3(BJ) and RPBE (under 1%), and by 0.031 eV in rev-vdW-DF2 (3%). In the 38 quickest of 64 cases that were repeated whole, r²SCAN+rVV10's values differed by a median 0.013 eV (1%). But three of those searches ended with another path or site, and had values up to fourfold, or 1.5 eV, apart. RPBE has no dispersion term, so can put a state that dispersion binds, as it does a large adsorbed molecule, far too high. The methods' agreement is therefore also counted without it. A value “on a cluster” is a hybrid's on the slab, corrected to the named method on a cluster that is cut from it, and so isn't independent of that hybrid's."], "members": [{"member": "Al (monomer)", "r²SCAN+rVV10": 0.9, "HSE06-D3(BJ)": 0.95, "rev-vdW-DF2": 0.88, "RPBE": 1.16, "ωB97M-V on a cluster": 1.06}, {"member": "Ga", "r²SCAN+rVV10": 1.09, "HSE06-D3(BJ)": 1.15, "rev-vdW-DF2": 1.07, "RPBE": 1.47, "ωB97M-V on a cluster": 1.24}], "agreement": {"margin": 0.03, "all methods but RPBE and ωB97M-V on a cluster": {"on_each_member's_sign": {"agree": 2, "disagree": 0}, "on_each_pair's_order": {"agree": 1, "disagree": 0}}, "all methods": {"on_each_member's_sign": {"agree": 2, "disagree": 0}, "on_each_pair's_order": {"agree": 1, "disagree": 0}}, "HSE06-D3(BJ) against r²SCAN+rVV10": {"on_each_member's_sign": {"agree": 2, "disagree": 0}, "on_each_pair's_order": {"agree": 1, "disagree": 0}, "mean_difference": 0.055, "mean_absolute_difference_as_percent_of_the_mean_size": 5.5, "mean_absolute_difference_in_changes_between_members_as_percent_of_their_mean_size": 5.3}, "rev-vdW-DF2 against r²SCAN+rVV10": {"on_each_member's_sign": {"agree": 2, "disagree": 0}, "on_each_pair's_order": {"agree": 1, "disagree": 0}, "mean_difference": -0.02, "mean_absolute_difference_as_percent_of_the_mean_size": 2.0, "mean_absolute_difference_in_changes_between_members_as_percent_of_their_mean_size": 0.0}, "RPBE against r²SCAN+rVV10": {"on_each_member's_sign": {"agree": 2, "disagree": 0}, "on_each_pair's_order": {"agree": 1, "disagree": 0}, "mean_difference": 0.32, "mean_absolute_difference_as_percent_of_the_mean_size": 32.2, "mean_absolute_difference_in_changes_between_members_as_percent_of_their_mean_size": 63.2}, "ωB97M-V on a cluster against r²SCAN+rVV10": {"on_each_member's_sign": {"agree": 2, "disagree": 0}, "on_each_pair's_order": {"agree": 1, "disagree": 0}, "mean_difference": 0.155, "mean_absolute_difference_as_percent_of_the_mean_size": 15.6, "mean_absolute_difference_in_changes_between_members_as_percent_of_their_mean_size": 5.3}}}, {"quantity": "the largest rise on the whole way from the reactants to the products, any desorption included, in eV", "methods_and_checks": ["Plane-wave PAW DFT on slabs in VASP 6.6.1, with no zero-point terms. A learned potential proposed the structures, r²SCAN+rVV10 converged them, and any other method is a single point on those. This sort of step hasn't been checked against measurements. Where 17 of our saddles' energies from the gas were set against experiments, mostly for small molecules on silicon and metals, r²SCAN+rVV10 was off by 0.38 eV on average (70% of their mean size), and too low in 16. On the same structures the error was 0.30 eV (55%) in rev-vdW-DF2, 0.28 eV (51%) in RPBE. These checks, and any counts of repeated searches, are from calculations in our DFT code, another code. On our DFT code's structures for 81 cases, VASP's barriers and energies differed from that code's by a mean 0.016 eV in r²SCAN+rVV10 (1.4% of their mean size), by 0.009 eV or less in HSE06-D3(BJ) and RPBE (under 1%), and by 0.031 eV in rev-vdW-DF2 (3%). In the 38 quickest of 64 cases that were repeated whole, r²SCAN+rVV10's values differed by a median 0.013 eV (1%). But three of those searches ended with another path or site, and had values up to fourfold, or 1.5 eV, apart. RPBE has no dispersion term, so can put a state that dispersion binds, as it does a large adsorbed molecule, far too high. The methods' agreement is therefore also counted without it. A value “on a cluster” is a hybrid's on the slab, corrected to the named method on a cluster that is cut from it, and so isn't independent of that hybrid's."], "members": [{"member": "Al (monomer)", "r²SCAN+rVV10": 0.9, "HSE06-D3(BJ)": 0.95, "rev-vdW-DF2": 0.88, "RPBE": 1.53, "ωB97M-V on a cluster": 1.06}, {"member": "Ga", "r²SCAN+rVV10": 1.09, "HSE06-D3(BJ)": 1.15, "rev-vdW-DF2": 1.07, "RPBE": 1.87, "ωB97M-V on a cluster": 1.24}], "agreement": {"margin": 0.03, "all methods but RPBE and ωB97M-V on a cluster": {"on_each_member's_sign": {"agree": 2, "disagree": 0}, "on_each_pair's_order": {"agree": 1, "disagree": 0}}, "all methods": {"on_each_member's_sign": {"agree": 2, "disagree": 0}, "on_each_pair's_order": {"agree": 1, "disagree": 0}}, "HSE06-D3(BJ) against r²SCAN+rVV10": {"on_each_member's_sign": {"agree": 2, "disagree": 0}, "on_each_pair's_order": {"agree": 1, "disagree": 0}, "mean_difference": 0.055, "mean_absolute_difference_as_percent_of_the_mean_size": 5.5, "mean_absolute_difference_in_changes_between_members_as_percent_of_their_mean_size": 5.3}, "rev-vdW-DF2 against r²SCAN+rVV10": {"on_each_member's_sign": {"agree": 2, "disagree": 0}, "on_each_pair's_order": {"agree": 1, "disagree": 0}, "mean_difference": -0.02, "mean_absolute_difference_as_percent_of_the_mean_size": 2.0, "mean_absolute_difference_in_changes_between_members_as_percent_of_their_mean_size": 0.0}, "RPBE against r²SCAN+rVV10": {"on_each_member's_sign": {"agree": 2, "disagree": 0}, "on_each_pair's_order": {"agree": 1, "disagree": 0}, "mean_difference": 0.705, "mean_absolute_difference_as_percent_of_the_mean_size": 70.9, "mean_absolute_difference_in_changes_between_members_as_percent_of_their_mean_size": 78.9}, "ωB97M-V on a cluster against r²SCAN+rVV10": {"on_each_member's_sign": {"agree": 2, "disagree": 0}, "on_each_pair's_order": {"agree": 1, "disagree": 0}, "mean_difference": 0.155, "mean_absolute_difference_as_percent_of_the_mean_size": 15.6, "mean_absolute_difference_in_changes_between_members_as_percent_of_their_mean_size": 5.3}}}, {"quantity": "the saddle's energy from the gas, in eV", "methods_and_checks": ["Plane-wave PAW DFT on slabs in VASP 6.6.1, with no zero-point terms. A learned potential proposed the structures, r²SCAN+rVV10 converged them, and any other method is a single point on those. This sort of step hasn't been checked against measurements. Where 17 of our saddles' energies from the gas were set against experiments, mostly for small molecules on silicon and metals, r²SCAN+rVV10 was off by 0.38 eV on average (70% of their mean size), and too low in 16. On the same structures the error was 0.30 eV (55%) in rev-vdW-DF2, 0.28 eV (51%) in RPBE. These checks, and any counts of repeated searches, are from calculations in our DFT code, another code. On our DFT code's structures for 81 cases, VASP's barriers and energies differed from that code's by a mean 0.016 eV in r²SCAN+rVV10 (1.4% of their mean size), by 0.009 eV or less in HSE06-D3(BJ) and RPBE (under 1%), and by 0.031 eV in rev-vdW-DF2 (3%). In the 38 quickest of 64 cases that were repeated whole, r²SCAN+rVV10's values differed by a median 0.013 eV (1%). But three of those searches ended with another path or site, and had values up to fourfold, or 1.5 eV, apart. RPBE has no dispersion term, so can put a state that dispersion binds, as it does a large adsorbed molecule, far too high. The methods' agreement is therefore also counted without it. A value “on a cluster” is a hybrid's on the slab, corrected to the named method on a cluster that is cut from it, and so isn't independent of that hybrid's."], "members": [{"member": "Al (monomer)", "r²SCAN+rVV10": 0.23, "HSE06-D3(BJ)": 0.13, "rev-vdW-DF2": 0.18, "RPBE": 1.53, "ωB97M-V on a cluster": 0.32}, {"member": "Ga", "r²SCAN+rVV10": 0.47, "HSE06-D3(BJ)": 0.39, "rev-vdW-DF2": 0.43, "RPBE": 1.87, "ωB97M-V on a cluster": 0.55}], "agreement": {"margin": 0.03, "all methods but RPBE and ωB97M-V on a cluster": {"on_each_member's_sign": {"agree": 2, "disagree": 0}, "on_each_pair's_order": {"agree": 1, "disagree": 0}}, "all methods": {"on_each_member's_sign": {"agree": 2, "disagree": 0}, "on_each_pair's_order": {"agree": 1, "disagree": 0}}, "HSE06-D3(BJ) against r²SCAN+rVV10": {"on_each_member's_sign": {"agree": 2, "disagree": 0}, "on_each_pair's_order": {"agree": 1, "disagree": 0}, "mean_difference": -0.09, "mean_absolute_difference_as_percent_of_the_mean_size": 25.7, "mean_absolute_difference_in_changes_between_members_as_percent_of_their_mean_size": 8.3}, "rev-vdW-DF2 against r²SCAN+rVV10": {"on_each_member's_sign": {"agree": 2, "disagree": 0}, "on_each_pair's_order": {"agree": 1, "disagree": 0}, "mean_difference": -0.045, "mean_absolute_difference_as_percent_of_the_mean_size": 12.9, "mean_absolute_difference_in_changes_between_members_as_percent_of_their_mean_size": 4.2}, "RPBE against r²SCAN+rVV10": {"on_each_member's_sign": {"agree": 2, "disagree": 0}, "on_each_pair's_order": {"agree": 1, "disagree": 0}, "mean_difference": 1.35, "mean_absolute_difference_as_percent_of_the_mean_size": 385.7, "mean_absolute_difference_in_changes_between_members_as_percent_of_their_mean_size": 41.7}, "ωB97M-V on a cluster against r²SCAN+rVV10": {"on_each_member's_sign": {"agree": 2, "disagree": 0}, "on_each_pair's_order": {"agree": 1, "disagree": 0}, "mean_difference": 0.085, "mean_absolute_difference_as_percent_of_the_mean_size": 24.3, "mean_absolute_difference_in_changes_between_members_as_percent_of_their_mean_size": 4.2}}}, {"quantity": "the adsorption energy, in eV", "methods_and_checks": ["Plane-wave PAW DFT on slabs in VASP 6.6.1, with no zero-point terms. A learned potential proposed the structures, r²SCAN+rVV10 converged them, and any other method is a single point on those. This sort of step hasn't been checked against measurements. Where 17 of our saddles' energies from the gas were set against experiments, mostly for small molecules on silicon and metals, r²SCAN+rVV10 was off by 0.38 eV on average (70% of their mean size), and too low in 16. On the same structures the error was 0.30 eV (55%) in rev-vdW-DF2, 0.28 eV (51%) in RPBE. These checks, and any counts of repeated searches, are from calculations in our DFT code, another code. On our DFT code's structures for 81 cases, VASP's barriers and energies differed from that code's by a mean 0.016 eV in r²SCAN+rVV10 (1.4% of their mean size), by 0.009 eV or less in HSE06-D3(BJ) and RPBE (under 1%), and by 0.031 eV in rev-vdW-DF2 (3%). In the 38 quickest of 64 cases that were repeated whole, r²SCAN+rVV10's values differed by a median 0.013 eV (1%). But three of those searches ended with another path or site, and had values up to fourfold, or 1.5 eV, apart. RPBE has no dispersion term, so can put a state that dispersion binds, as it does a large adsorbed molecule, far too high. The methods' agreement is therefore also counted without it. A value “on a cluster” is a hybrid's on the slab, corrected to the named method on a cluster that is cut from it, and so isn't independent of that hybrid's."], "members": [{"member": "Al (monomer)", "r²SCAN+rVV10": -0.67, "HSE06-D3(BJ)": -0.82, "rev-vdW-DF2": -0.7, "RPBE": 0.37, "ωB97M-V on a cluster": -0.74}, {"member": "Ga", "r²SCAN+rVV10": -0.63, "HSE06-D3(BJ)": -0.76, "rev-vdW-DF2": -0.64, "RPBE": 0.4, "ωB97M-V on a cluster": -0.69}], "agreement": {"margin": 0.03, "all methods but RPBE and ωB97M-V on a cluster": {"on_each_member's_sign": {"agree": 2, "disagree": 0}, "on_each_pair's_order": {"agree": 1, "disagree": 0}}, "all methods": {"on_each_member's_sign": {"agree": 0, "disagree": 2}, "on_each_pair's_order": {"agree": 0, "disagree": 0, "too_close_to_tell": 1}}, "HSE06-D3(BJ) against r²SCAN+rVV10": {"on_each_member's_sign": {"agree": 2, "disagree": 0}, "on_each_pair's_order": {"agree": 1, "disagree": 0}, "mean_difference": -0.14, "mean_absolute_difference_as_percent_of_the_mean_size": 21.5, "mean_absolute_difference_in_changes_between_members_as_percent_of_their_mean_size": 50.0}, "rev-vdW-DF2 against r²SCAN+rVV10": {"on_each_member's_sign": {"agree": 2, "disagree": 0}, "on_each_pair's_order": {"agree": 1, "disagree": 0}, "mean_difference": -0.02, "mean_absolute_difference_as_percent_of_the_mean_size": 3.1, "mean_absolute_difference_in_changes_between_members_as_percent_of_their_mean_size": 50.0}, "RPBE against r²SCAN+rVV10": {"on_each_member's_sign": {"agree": 0, "disagree": 2}, "on_each_pair's_order": {"agree": 0, "disagree": 0, "too_close_to_tell": 1}, "mean_difference": 1.04, "mean_absolute_difference_as_percent_of_the_mean_size": 159.2, "mean_absolute_difference_in_changes_between_members_as_percent_of_their_mean_size": 25.0}, "ωB97M-V on a cluster against r²SCAN+rVV10": {"on_each_member's_sign": {"agree": 2, "disagree": 0}, "on_each_pair's_order": {"agree": 1, "disagree": 0}, "mean_difference": -0.065, "mean_absolute_difference_as_percent_of_the_mean_size": 10.0, "mean_absolute_difference_in_changes_between_members_as_percent_of_their_mean_size": 25.0}}}, {"quantity": "the reaction energy, in eV", "methods_and_checks": ["Plane-wave PAW DFT on slabs in VASP 6.6.1, with no zero-point terms. A learned potential proposed the structures, r²SCAN+rVV10 converged them, and any other method is a single point on those. This sort of step hasn't been checked against measurements. Where 17 of our saddles' energies from the gas were set against experiments, mostly for small molecules on silicon and metals, r²SCAN+rVV10 was off by 0.38 eV on average (70% of their mean size), and too low in 16. On the same structures the error was 0.30 eV (55%) in rev-vdW-DF2, 0.28 eV (51%) in RPBE. These checks, and any counts of repeated searches, are from calculations in our DFT code, another code. On our DFT code's structures for 81 cases, VASP's barriers and energies differed from that code's by a mean 0.016 eV in r²SCAN+rVV10 (1.4% of their mean size), by 0.009 eV or less in HSE06-D3(BJ) and RPBE (under 1%), and by 0.031 eV in rev-vdW-DF2 (3%). In the 38 quickest of 64 cases that were repeated whole, r²SCAN+rVV10's values differed by a median 0.013 eV (1%). But three of those searches ended with another path or site, and had values up to fourfold, or 1.5 eV, apart. RPBE has no dispersion term, so can put a state that dispersion binds, as it does a large adsorbed molecule, far too high. The methods' agreement is therefore also counted without it. A value “on a cluster” is a hybrid's on the slab, corrected to the named method on a cluster that is cut from it, and so isn't independent of that hybrid's."], "members": [{"member": "Al (monomer)", "note": "In RPBE another of its products lies lower.", "r²SCAN+rVV10": -0.15, "HSE06-D3(BJ)": -0.21, "rev-vdW-DF2": -0.2, "RPBE": 0.13}, {"member": "Ga", "note": "In RPBE another of its products lies lower.", "r²SCAN+rVV10": -0.27, "HSE06-D3(BJ)": -0.32, "rev-vdW-DF2": -0.29, "RPBE": 0.01}], "agreement": {"margin": 0.03, "all methods but RPBE": {"on_each_member's_sign": {"agree": 2, "disagree": 0}, "on_each_pair's_order": {"agree": 1, "disagree": 0}}, "all methods": {"on_each_member's_sign": {"agree": 0, "disagree": 1, "too_close_to_tell": 1}, "on_each_pair's_order": {"agree": 1, "disagree": 0}}, "HSE06-D3(BJ) against r²SCAN+rVV10": {"on_each_member's_sign": {"agree": 2, "disagree": 0}, "on_each_pair's_order": {"agree": 1, "disagree": 0}, "mean_difference": -0.055, "mean_absolute_difference_as_percent_of_the_mean_size": 26.2, "mean_absolute_difference_in_changes_between_members_as_percent_of_their_mean_size": 8.3}, "rev-vdW-DF2 against r²SCAN+rVV10": {"on_each_member's_sign": {"agree": 2, "disagree": 0}, "on_each_pair's_order": {"agree": 1, "disagree": 0}, "mean_difference": -0.035, "mean_absolute_difference_as_percent_of_the_mean_size": 16.7, "mean_absolute_difference_in_changes_between_members_as_percent_of_their_mean_size": 25.0}, "RPBE against r²SCAN+rVV10": {"on_each_member's_sign": {"agree": 0, "disagree": 1, "too_close_to_tell": 1}, "on_each_pair's_order": {"agree": 1, "disagree": 0}, "mean_difference": 0.28, "mean_absolute_difference_as_percent_of_the_mean_size": 133.3, "mean_absolute_difference_in_changes_between_members_as_percent_of_their_mean_size": 0.0}}}]}